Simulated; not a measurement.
{"material": "Pt₅Ga₃ on BAs(001)", "family": "metallic compounds on III–V and II–VI semiconductors", "design": {"semiconductor": "BAs", "face": "(001)", "contact": "Pt5Ga3"}, "name": "Pt₅Ga₃ on BAs(001)", "semiconductor": "BAs", "semiconductor_face": "(001)", "contact": "Pt5Ga3", "contact_structure": "relaxed from COD 1523253", "contact_space_group": "Cmmm", "spin": "none, so any magnetic order is left out", "terminating_element": null, "segregated_element": null, "method": "Periodic cells of alternating semiconductor and contact, each with two interfaces and its own orientation of the contact, which takes the strain. The learned potential PET-MAD chose each cell's endings and arrangement. Our DFT code then relaxed all but the semiconductor's middle in r²SCAN (PAW, 480 eV). A barrier joins r²SCAN's Fermi level to the bulk's HSE06 band edges through the electrostatic potential in that middle, with spin–orbit coupling in the valence edge. It and the interface energy are means of the cell's two interfaces. The interface energy is against the bulk semiconductor and the strained contact, whose strain energy is the learned potential's, at the chemical potentials given, which are in the middle of any range that is left free, and against the pure element for any added atoms. That with no reservoir has each cell at the potentials that favour it least, of those that the two crystals allow. A relaxation has settled once its forces are under 0.12 eV/Å and the next step promises under 0.03 eV, or once they are under 0.35 eV/Å and two steps have gained under 0.03 eV.", "check_against_measurements": {"summary": "This method failed its comparison with measurements on such contacts. Against 47 published barriers of cleanly laid contacts on III–V crystals, nearly all pure metals and two on an antimony-covered face, it was 0.30 eV off (root mean square), and 0.19 eV too low on average. The difference between two contacts on one crystal was 0.22 eV off, which is worse than the 0.17 eV of predicting none, though the difference between two semiconductors under one metal did beat that. These compounds, the ordered alloys and interface energies are unchecked. So these values are this method's, and aren't known to be a real contact's.", "properties": {}}, "notes": ["arsenic's chemical potential is against its layers as r²SCAN relaxed them, which lie much further apart than in grey arsenic", "every interface is clean and at 0 K; the search lets the outer 3 to 4 Å of each crystal mix, which for a reactive metal can take up most or all of the contact, as that may be only 11 Å thick", "the search is short and can miss the lowest arrangement, and the barriers have no image lowering or band bending", "the k-mesh is shifted to leave out the zone's centre, so states at a band's very edge aren't sampled; a negative barrier means that the Fermi level lies in the band, and its size is rough", "VASP supplied the band edges' small steps from the k-mesh to the true extrema, and the spin–orbit shift"], "caution": "Some of these results are doubtful; see the notes after them.", "electron_barrier_eV": 1.38, "hole_barrier_eV": 0.39, "hse06_band_gap_eV": 1.76, "interface_energy_J_per_m2": 0.55, "interface_energy_with_no_reservoir_J_per_m2": 0.86, "values_are": "means over the cells", "cells_without_a_result": 0, "barrier_standard_error_eV": 0.08, "barrier_standard_error_is": "from the 0.14 eV by which such a contact's cells usually scatter", "chemical_potentials_against_the_elements_eV": {"B": -0.1, "As": -0.1, "Pt": -0.47, "Ga": -0.78}, "cells": [{"contact_face": "(110)", "contact_strains_percent": [5.6, -0.1], "area_angstrom2": 68.7, "formula": "As66B60Ga27Pt50", "electron_barrier_eV": 1.44, "hole_barrier_eV": 0.32, "interface_energy_J_per_m2": 0.37, "k_mesh": [4, 4, 1], "largest_force_eV_per_angstrom": 0.092, "relaxation_settled": true, "thickest_mixed_layer_angstrom": 0.0, "contact_atoms": 77, "contact_atoms_over_3.6_angstrom_from_the_semiconductors": 62, "structure_from_the_learned_potential": {"lattice_angstrom": [[6.769, 0.0, 0.0], [0.0, 10.154, 0.0], [-1.657, 4.339, 43.5]], "species": ["Ga", "Ga", "Pt", "Pt", "Pt", "Ga", "Pt", "Pt", "Pt", "Ga", "Ga", "Ga", "Pt", "Pt", "Pt", "Pt", "Pt", "Pt", "As", "As", "As", "As", "As", "As", "B", "B", "B", "B", "B", "B", "As", "As", "As", "As", "As", "As", "B", "B", "B", "B", "B", "B", "As", "As", "As", "As", "As", "As", "B", "B", "B", "B", "B", "B", "As", "As", "As", "As", "As", "As", "B", "B", "B", "B", "B", "B", "As", "As", "As", "As", "As", "As", "B", "B", "B", "B", "B", "B", "As", "As", "As", "As", "As", "As", "B", "B", "B", "B", "B", "B", "As", "As", "As", "As", "As", "As", "B", "B", "B", "B", "B", "B", "As", "As", "As", "As", "As", "As", "B", "B", "B", "B", "B", "B", "As", "As", "As", "As", "As", "As", "B", "B", "B", "B", "B", "B", "As", "As", "As", "As", "As", "As", "B", "B", "B", "B", "B", "B", "As", "As", "As", "As", "As", "As", "Pt", "Pt", "Pt", "Pt", "Pt", "Pt", "Ga", "Ga", "Ga", "Pt", "Pt", "Ga", "Ga", "Pt", "Pt", "Ga", "Pt", "Pt", "Pt", "Pt", "Ga", "Ga", "Ga", "Pt", "Pt", "Pt", "Pt", "Pt", "Pt", "Ga", "Ga", "Ga", "Pt", "Pt", "Pt", "Ga", "Ga", "Ga", "Pt", "Pt", "Pt", "Pt", "Pt", "Pt", "Ga", "Ga", "Ga", "Pt", "Pt", "Pt", "Pt", "Pt", "Pt", "Ga", "Ga", "Ga", "Pt", "Pt", "Pt"], "cartesian_positions_angstrom": [[1.513, 0.753, -15.939], [5.96, 4.288, -15.881], [6.068, 9.518, -15.709], [1.469, 6.087, -15.703], [4.048, 2.692, -15.548], [3.29, 7.802, -15.319], [5.413, 6.64, -15.184], [1.312, 3.311, -15.126], [3.565, 0.096, -14.815], [3.402, 4.86, -14.449], [6.382, 1.495, -14.312], [0.506, 7.911, -14.196], [5.081, 8.504, -13.128], [1.818, 1.574, -13.093], [1.399, 5.104, -13.059], [5.369, 4.976, -12.994], [4.521, 1.792, -12.917], [2.35, 8.575, -12.896], [5.136, 6.79, -11.438], [1.639, 3.358, -11.429], [5.029, 0.017, -11.366], [1.75, 6.784, -11.388], [1.687, 0.052, -11.285], [5.06, 3.398, -11.274], [0.036, 6.807, -10.205], [3.43, 6.742, -10.204], [6.732, 0.012, -10.172], [3.332, 3.407, -10.173], [6.775, 3.35, -10.154], [3.382, 10.15, -10.119], [0.016, 5.09, -9.001], [6.762, 8.469, -8.981], [3.382, 5.084, -8.978], [3.394, 8.439, -8.975], [3.376, 1.708, -8.96], [6.765, 1.687, -8.952], [5.086, 5.078, -7.791], [1.692, 8.458, -7.782], [1.692, 5.091, -7.78], [5.077, 8.458, -7.773], [5.07, 1.703, -7.764], [1.691, 1.692, -7.762], [5.079, 6.767, -6.582], [1.686, 6.773, -6.579], [5.084, 3.394, -6.578], [1.692, 3.394, -6.581], [5.074, 0.002, -6.58], [1.697, 10.15, -6.579], [3.385, -0.001, -5.381], [3.386, 3.391, -5.385], [3.383, 6.77, -5.387], [0.0, -0.002, -5.385], [0.003, 3.39, -5.38], [-0.002, 6.77, -5.381], [3.386, 1.695, -4.189], [3.384, 5.08, -4.188], [3.386, 8.462, -4.187], [0.001, 1.693, -4.189], [0.001, 5.08, -4.186], [-0.001, 8.463, -4.187], [5.077, 8.461, -2.992], [5.077, 1.692, -2.992], [5.077, 5.077, -2.992], [1.692, 8.461, -2.992], [1.692, 1.692, -2.992], [1.692, 5.077, -2.992], [5.077, 0.0, -1.795], [5.077, 3.384, -1.795], [5.077, 6.769, -1.795], [1.692, 0.0, -1.795], [1.692, 3.384, -1.795], [1.692, 6.769, -1.795], [0.0, 6.769, -0.598], [0.0, 0.0, -0.598], [0.0, 3.384, -0.598], [3.384, 6.769, -0.598], [3.384, 0.0, -0.598], [3.384, 3.384, -0.598], [0.0, 8.461, 0.598], [0.0, 1.692, 0.598], [0.0, 5.077, 0.598], [3.384, 8.461, 0.598], [3.384, 1.692, 0.598], [3.384, 5.077, 0.598], [1.692, 5.077, 1.795], [1.692, 8.461, 1.795], [1.692, 1.692, 1.795], [5.077, 5.077, 1.795], [5.077, 8.461, 1.795], [5.077, 1.692, 1.795], [1.692, 6.769, 2.992], [1.692, 0.0, 2.992], [1.692, 3.384, 2.992], [5.077, 6.769, 2.992], [5.077, 0.0, 2.992], [5.077, 3.384, 2.992], [3.385, 3.382, 4.186], [3.385, 6.766, 4.188], [3.385, -0.0, 4.19], [-0.001, 3.384, 4.186], [-0.002, 6.768, 4.188], [-0.002, -0.002, 4.187], [3.384, 5.073, 5.382], [3.385, 8.459, 5.385], [3.385, 1.694, 5.386], [-0.005, 5.073, 5.382], [-0.002, 8.462, 5.384], [0.0, 1.693, 5.383], [1.69, 5.071, 6.569], [1.689, 8.458, 6.577], [1.691, 1.694, 6.581], [5.079, 1.692, 6.581], [5.074, 5.071, 6.583], [5.076, 8.461, 6.585], [1.686, 6.757, 7.76], [1.692, -0.001, 7.772], [1.689, 3.39, 7.775], [5.075, 0.006, 7.78], [5.078, 6.762, 7.779], [5.077, 3.38, 7.787], [3.368, 6.762, 8.949], [3.38, 0.004, 8.976], [0.001, 10.15, 8.968], [3.375, 3.383, 8.976], [0.011, 6.748, 8.976], [0.005, 3.389, 8.984], [3.382, 8.446, 10.143], [0.019, 8.45, 10.149], [3.38, 5.086, 10.159], [0.016, 1.691, 10.169], [3.349, 1.697, 10.191], [6.769, 5.067, 10.214], [5.085, 8.404, 11.308], [5.085, 1.711, 11.313], [1.706, 8.488, 11.352], [5.036, 5.099, 11.39], [1.729, 5.057, 11.389], [1.654, 1.683, 11.449], [5.078, 10.12, 12.378], [1.739, 6.79, 12.493], [4.996, 3.385, 12.524], [5.072, 6.782, 12.649], [1.676, 3.387, 12.66], [1.693, 10.126, 12.676], [0.158, 6.801, 14.242], [6.633, 3.866, 14.16], [6.508, 9.798, 14.25], [3.305, 7.038, 14.29], [3.41, 2.909, 14.316], [3.622, 10.016, 14.29], [6.015, 1.781, 15.286], [1.701, 8.755, 15.393], [3.228, 4.937, 15.629], [5.144, 6.587, 16.27], [1.293, 3.151, 16.299], [5.084, 9.074, 16.322], [2.935, 1.278, 16.29], [5.016, 3.489, 16.757], [0.532, 0.227, 16.941], [0.524, 5.505, 16.821], [2.522, 7.064, 16.974], [2.676, 4.487, 18.301], [4.629, 0.804, 18.041], [0.148, 7.806, 18.167], [0.352, 2.648, 18.513], [2.527, 9.46, 18.463], [4.748, 6.116, 18.662], [0.323, 5.358, 19.627], [2.634, 1.983, 19.683], [4.842, 8.752, 19.731], [4.977, 3.517, 19.496], [0.334, 0.317, 19.615], [2.544, 7.109, 19.679], [2.746, 4.671, 20.806], [4.958, 1.236, 20.724], [0.414, 8.061, 20.767], [0.405, 2.927, 21.217], [2.608, 9.677, 21.206], [4.891, 6.318, 21.25], [0.163, 5.296, 22.243], [2.415, 1.909, 22.276], [4.667, 8.727, 22.291], [4.676, 3.628, 22.253], [0.169, 0.228, 22.335], [2.466, 7.059, 22.429], [2.184, 4.31, 23.326], [4.441, 0.94, 23.334], [6.68, 7.642, 23.341], [6.593, 2.596, 23.798], [2.05, 9.31, 23.819], [4.364, 5.975, 23.85], [-0.018, 5.194, 24.881], [2.178, 1.856, 24.884], [4.434, 8.618, 24.88], [4.417, 3.624, 25.008], [-0.136, 10.39, 25.05], [2.204, 6.841, 25.188], [2.276, 4.412, 26.116], [4.464, 1.219, 25.977], [0.059, 7.959, 25.939], [0.019, 2.802, 26.422], [2.22, 9.556, 26.371], [4.664, 6.262, 26.448]]}, "structure_relaxed_in_r2scan": {"lattice_angstrom": [[6.769, 0.0, 0.0], [0.0, 10.154, 0.0], [-1.664, 4.401, 43.523]], "species": ["Ga", "Ga", "Pt", "Pt", "Pt", "Ga", "Pt", "Pt", "Pt", "Ga", "Ga", "Ga", "Pt", "Pt", "Pt", "Pt", "Pt", "Pt", "As", "As", "As", "As", "As", "As", "B", "B", "B", "B", "B", "B", "As", "As", "As", "As", "As", "As", "B", "B", "B", "B", "B", "B", "As", "As", "As", "As", "As", "As", "B", "B", "B", "B", "B", "B", "As", "As", "As", "As", "As", "As", "B", "B", "B", "B", "B", "B", "As", "As", "As", "As", "As", "As", "B", "B", "B", "B", "B", "B", "As", "As", "As", "As", "As", "As", "B", "B", "B", "B", "B", "B", "As", "As", "As", "As", "As", "As", "B", "B", "B", "B", "B", "B", "As", "As", "As", "As", "As", "As", "B", "B", "B", "B", "B", "B", "As", "As", "As", "As", "As", "As", "B", "B", "B", "B", "B", "B", "As", "As", "As", "As", "As", "As", "B", "B", "B", "B", "B", "B", "As", "As", "As", "As", "As", "As", "Pt", "Pt", "Pt", "Pt", "Pt", "Pt", "Ga", "Ga", "Ga", "Pt", "Pt", "Ga", "Ga", "Pt", "Pt", "Ga", "Pt", "Pt", "Pt", "Pt", "Ga", "Ga", "Ga", "Pt", "Pt", "Pt", "Pt", "Pt", "Pt", "Ga", "Ga", "Ga", "Pt", "Pt", "Pt", "Ga", "Ga", "Ga", "Pt", "Pt", "Pt", "Pt", "Pt", "Pt", "Ga", "Ga", "Ga", "Pt", "Pt", "Pt", "Pt", "Pt", "Pt", "Ga", "Ga", "Ga", "Pt", "Pt", "Pt"], "cartesian_positions_angstrom": [[1.539, 0.738, -15.91], [6.009, 4.32, -15.924], [6.114, 9.501, -15.703], [1.463, 6.062, -15.769], [4.1, 2.701, -15.582], [3.232, 7.799, -15.283], [5.365, 6.659, -15.226], [1.35, 3.302, -15.141], [3.609, 0.086, -14.837], [3.4, 4.854, -14.496], [6.31, 1.582, -14.44], [0.491, 7.793, -14.202], [5.099, 8.489, -13.12], [1.79, 1.546, -13.104], [1.411, 5.102, -13.082], [5.334, 5.034, -12.999], [4.541, 1.755, -12.911], [2.29, 8.599, -12.92], [5.13, 6.804, -11.412], [1.623, 3.356, -11.449], [5.039, 0.003, -11.357], [1.75, 6.798, -11.399], [1.7, 0.052, -11.261], [5.055, 3.403, -11.305], [0.043, 6.807, -10.206], [3.422, 6.756, -10.2], [6.738, 0.013, -10.163], [3.326, 3.398, -10.194], [6.764, 3.352, -10.171], [3.394, 10.153, -10.104], [0.017, 5.087, -9.014], [6.764, 8.468, -8.975], [3.374, 5.081, -8.989], [3.393, 8.443, -8.965], [3.382, 1.715, -8.96], [6.765, 1.694, -8.954], [5.084, 5.076, -7.803], [1.692, 8.457, -7.776], [1.689, 5.086, -7.786], [5.078, 8.457, -7.77], [5.073, 1.705, -7.763], [1.693, 1.694, -7.765], [5.078, 6.763, -6.587], [1.684, 6.769, -6.582], [5.085, 3.396, -6.582], [1.692, 3.393, -6.583], [5.074, 0.002, -6.58], [1.697, 10.151, -6.58], [3.386, -0.001, -5.38], [3.387, 3.392, -5.387], [3.382, 6.767, -5.389], [0.0, -0.0, -5.385], [0.003, 3.391, -5.381], [-0.003, 6.766, -5.382], [3.385, 1.695, -4.19], [3.384, 5.079, -4.188], [3.385, 8.459, -4.189], [0.001, 1.693, -4.19], [0.0, 5.078, -4.184], [-0.001, 8.461, -4.189], [5.077, 8.461, -2.992], [5.077, 1.692, -2.992], [5.077, 5.077, -2.992], [1.692, 8.461, -2.992], [1.692, 1.692, -2.992], [1.692, 5.077, -2.992], [5.077, 0.0, -1.795], [5.077, 3.384, -1.795], [5.077, 6.769, -1.795], [1.692, 0.0, -1.795], [1.692, 3.384, -1.795], [1.692, 6.769, -1.795], [0.0, 6.769, -0.598], [0.0, 0.0, -0.598], [0.0, 3.384, -0.598], [3.384, 6.769, -0.598], [3.384, 0.0, -0.598], [3.384, 3.384, -0.598], [0.0, 8.461, 0.598], [0.0, 1.692, 0.598], [0.0, 5.077, 0.598], [3.384, 8.461, 0.598], [3.384, 1.692, 0.598], [3.384, 5.077, 0.598], [1.692, 5.077, 1.795], [1.692, 8.461, 1.795], [1.692, 1.692, 1.795], [5.077, 5.077, 1.795], [5.077, 8.461, 1.795], [5.077, 1.692, 1.795], [1.692, 6.769, 2.992], [1.692, 0.0, 2.992], [1.692, 3.384, 2.992], [5.077, 6.769, 2.992], [5.077, 0.0, 2.992], [5.077, 3.384, 2.992], [3.385, 3.385, 4.188], [3.386, 6.768, 4.189], [3.385, -0.001, 4.191], [-0.001, 3.382, 4.187], [-0.002, 6.769, 4.188], [-0.001, 0.001, 4.188], [3.387, 5.075, 5.384], [3.385, 8.459, 5.388], [3.386, 1.694, 5.386], [-0.002, 5.074, 5.381], [-0.003, 8.463, 5.384], [0.0, 1.693, 5.386], [1.691, 5.074, 6.57], [1.688, 8.459, 6.578], [1.693, 1.695, 6.583], [5.078, 1.695, 6.583], [5.079, 5.074, 6.586], [5.078, 8.462, 6.588], [1.686, 6.76, 7.764], [1.692, -0.002, 7.773], [1.692, 3.393, 7.775], [5.076, 0.008, 7.782], [5.08, 6.764, 7.783], [5.079, 3.381, 7.789], [3.37, 6.767, 8.949], [3.38, 0.006, 8.976], [0.003, 10.153, 8.967], [3.377, 3.388, 8.975], [0.012, 6.754, 8.982], [0.01, 3.391, 8.982], [3.385, 8.448, 10.146], [0.026, 8.456, 10.157], [3.375, 5.091, 10.156], [0.02, 1.693, 10.166], [3.348, 1.701, 10.184], [6.767, 5.067, 10.212], [5.092, 8.41, 11.322], [5.082, 1.716, 11.309], [1.717, 8.494, 11.36], [5.031, 5.102, 11.389], [1.723, 5.061, 11.394], [1.66, 1.691, 11.45], [5.096, 10.136, 12.369], [1.731, 6.792, 12.491], [4.988, 3.383, 12.512], [5.088, 6.78, 12.654], [1.669, 3.391, 12.66], [1.72, 10.129, 12.666], [0.172, 6.78, 14.275], [6.609, 3.806, 14.157], [6.544, 9.816, 14.227], [3.298, 6.988, 14.294], [3.401, 2.963, 14.33], [3.675, 10.01, 14.308], [5.984, 1.747, 15.318], [1.75, 8.784, 15.394], [3.238, 4.921, 15.726], [5.12, 6.609, 16.257], [1.267, 3.113, 16.306], [5.088, 9.078, 16.3], [2.909, 1.237, 16.266], [4.972, 3.41, 16.841], [0.497, 0.188, 16.953], [0.513, 5.486, 16.717], [2.486, 7.055, 17.001], [2.694, 4.466, 18.296], [4.569, 0.767, 18.058], [0.12, 7.756, 18.188], [0.324, 2.693, 18.533], [2.505, 9.415, 18.474], [4.766, 6.118, 18.658], [0.337, 5.318, 19.622], [2.613, 1.999, 19.716], [4.84, 8.76, 19.758], [4.956, 3.521, 19.588], [0.351, 0.35, 19.608], [2.552, 7.087, 19.709], [2.774, 4.651, 20.801], [4.933, 1.201, 20.704], [0.425, 8.088, 20.747], [0.393, 2.918, 21.234], [2.619, 9.704, 21.217], [4.916, 6.336, 21.238], [0.182, 5.292, 22.221], [2.399, 1.903, 22.299], [4.651, 8.715, 22.305], [4.711, 3.674, 22.335], [0.157, 0.193, 22.315], [2.478, 7.062, 22.438], [2.184, 4.297, 23.317], [4.441, 0.945, 23.32], [6.658, 7.609, 23.328], [6.604, 2.607, 23.804], [2.033, 9.272, 23.826], [4.358, 5.974, 23.853], [-0.008, 5.198, 24.858], [2.21, 1.873, 24.903], [4.454, 8.662, 24.88], [4.403, 3.667, 25.078], [-0.097, 10.443, 25.028], [2.228, 6.847, 25.205], [2.238, 4.405, 26.109], [4.489, 1.219, 25.957], [0.065, 7.966, 25.912], [0.02, 2.858, 26.412], [2.211, 9.57, 26.382], [4.724, 6.332, 26.439]]}}, {"contact_face": "(010)", "contact_strains_percent": [1.1, -4.4], "area_angstrom2": 57.3, "formula": "As50B45Ga24Pt38", "electron_barrier_eV": 1.35, "hole_barrier_eV": 0.41, "interface_energy_J_per_m2": 0.67, "rough_electron_barriers_at_the_semiconductors_upper_and_lower_faces_from_the_field_in_its_middle_eV": [1.22, 1.47], "k_mesh": [4, 4, 1], "largest_force_eV_per_angstrom": 0.052, "relaxation_settled": true, "thickest_mixed_layer_angstrom": 0.0, "contact_atoms": 62, "contact_atoms_over_3.6_angstrom_from_the_semiconductors": 47, "structure_from_the_learned_potential": {"lattice_angstrom": [[3.384, 6.769, 0.0], [-6.769, 3.384, 0.0], [1.014, 2.391, 40.426]], "species": ["Ga", "Ga", "Pt", "Pt", "Pt", "Pt", "Ga", "Ga", "Ga", "Pt", "Ga", "Pt", "Pt", "Pt", "As", "As", "As", "As", "As", "B", "B", "B", "B", "B", "As", "As", "As", "As", "As", "B", "B", "B", "B", "B", "As", "As", "As", "As", "As", "B", "B", "B", "B", "B", "As", "As", "As", "As", "As", "B", "B", "B", "B", "B", "As", "As", "As", "As", "As", "B", "B", "B", "B", "B", "As", "As", "As", "As", "As", "B", "B", "B", "B", "B", "As", "As", "As", "As", "As", "B", "B", "B", "B", "B", "As", "As", "As", "As", "As", "B", "B", "B", "B", "B", "As", "As", "As", "As", "As", "B", "B", "B", "B", "B", "As", "As", "As", "As", "As", "Pt", "Pt", "Ga", "Pt", "Pt", "Ga", "Ga", "Ga", "Pt", "Pt", "Pt", "Pt", "Pt", "Ga", "Pt", "Ga", "Ga", "Ga", "Pt", "Pt", "Pt", "Pt", "Ga", "Ga", "Ga", "Ga", "Pt", "Pt", "Pt", "Pt", "Pt", "Pt", "Ga", "Ga", "Pt", "Pt", "Pt", "Pt", "Ga", "Ga", "Ga", "Ga", "Pt", "Pt", "Pt", "Pt", "Pt", "Pt"], "cartesian_positions_angstrom": [[-1.992, 2.286, -15.81], [-5.531, 4.118, -15.592], [-1.093, 8.468, -15.652], [1.13, 3.361, -15.372], [-3.155, 5.44, -15.31], [2.116, 6.637, -15.42], [-3.386, 7.864, -14.619], [-0.433, 6.113, -14.538], [-3.632, 3.264, -13.818], [-1.218, 3.677, -13.805], [-0.866, 1.238, -13.327], [-5.183, 5.091, -13.163], [1.458, 5.036, -13.155], [-1.425, 7.941, -13.032], [-5.099, 3.261, -11.47], [1.678, 6.732, -11.387], [1.668, 3.404, -11.376], [-1.649, 3.913, -11.379], [-1.706, 6.466, -11.188], [-3.401, 3.439, -10.256], [-3.4, 10.102, -10.21], [0.001, 3.448, -10.169], [0.02, 6.745, -10.115], [-3.422, 6.746, -10.119], [-3.364, 1.727, -9.027], [-0.021, 1.693, -9.032], [-3.373, 8.458, -8.967], [-3.437, 5.063, -8.949], [0.044, 5.08, -8.905], [-1.691, 1.698, -7.801], [-1.672, 8.476, -7.795], [-1.701, 5.077, -7.771], [-5.117, 5.073, -7.773], [1.721, 5.074, -7.735], [-1.687, 6.779, -6.589], [-1.69, 3.382, -6.583], [-5.088, 3.385, -6.58], [1.698, 6.782, -6.578], [-5.075, 6.763, -6.567], [0.001, 6.772, -5.387], [-3.387, 3.385, -5.388], [-3.379, 6.768, -5.383], [-6.77, 3.387, -5.378], [-0.002, 3.386, -5.379], [-3.386, 1.694, -4.189], [-3.38, 5.077, -4.189], [-3.386, 8.461, -4.187], [0.002, 1.694, -4.184], [-0.0, 5.081, -4.188], [1.692, 5.077, -2.992], [-1.692, 1.692, -2.992], [-1.692, 5.077, -2.992], [-1.692, 8.461, -2.992], [-5.077, 5.077, -2.992], [1.692, 6.769, -1.795], [-1.692, 3.384, -1.795], [-1.692, 6.769, -1.795], [-5.077, 3.384, -1.795], [1.692, 3.384, -1.795], [-3.384, 6.769, -0.598], [-6.769, 3.384, -0.598], [0.0, 3.384, -0.598], [0.0, 6.769, -0.598], [-3.384, 3.384, -0.598], [-3.384, 8.461, 0.598], [0.0, 1.692, 0.598], [0.0, 5.077, 0.598], [-3.384, 1.692, 0.598], [-3.384, 5.077, 0.598], [-1.692, 5.077, 1.795], [-1.692, 8.461, 1.795], [-5.077, 5.077, 1.795], [1.692, 5.077, 1.795], [-1.692, 1.692, 1.795], [-1.692, 6.769, 2.992], [-5.077, 3.384, 2.992], [-5.077, 6.769, 2.992], [1.692, 6.769, 2.992], [-1.692, 3.384, 2.992], [-0.001, 3.39, 4.19], [0.001, 6.768, 4.19], [-3.387, 3.375, 4.191], [-3.386, 6.762, 4.182], [-3.384, 10.158, 4.184], [0.003, 5.082, 5.393], [-3.386, 1.683, 5.396], [-3.381, 5.07, 5.381], [-3.384, 8.458, 5.364], [-0.007, 1.7, 5.382], [1.718, 5.101, 6.569], [-1.716, 8.428, 6.571], [-5.08, 5.079, 6.564], [-1.696, 5.063, 6.59], [-1.689, 1.701, 6.598], [-5.098, 3.36, 7.728], [1.711, 3.414, 7.746], [-1.719, 6.734, 7.804], [1.712, 6.785, 7.8], [-1.691, 3.389, 7.814], [-3.444, 3.367, 8.935], [-0.005, 6.747, 8.949], [0.054, 3.434, 8.962], [-6.739, 3.389, 9.009], [-3.416, 6.729, 9.031], [0.436, 1.781, 10.132], [-0.022, 8.435, 10.076], [-3.792, 4.969, 10.187], [0.002, 5.112, 10.182], [-3.377, 8.447, 10.213], [-1.63, 8.377, 11.918], [1.73, 5.241, 11.968], [-2.294, 1.822, 12.207], [0.043, 2.53, 12.491], [-3.468, 4.22, 12.563], [-1.088, 4.888, 12.423], [-6.406, 3.504, 12.551], [-4.277, 6.487, 13.029], [0.006, 6.835, 13.56], [-3.361, 8.478, 14.266], [-1.951, 2.897, 14.627], [0.632, 4.296, 14.552], [-2.339, 5.814, 14.639], [-4.329, 2.223, 14.586], [-5.405, 4.562, 14.728], [-1.218, 0.5, 14.856], [-0.756, 5.178, 16.441], [-4.339, 6.573, 16.156], [-2.003, 7.756, 16.672], [1.976, 5.623, 16.762], [-3.366, 4.239, 16.698], [-0.087, 2.584, 16.693], [-2.58, 1.793, 17.018], [-5.901, 3.484, 17.006], [-2.521, 5.985, 18.724], [0.815, 4.306, 18.805], [-0.103, 6.62, 18.397], [-3.548, 8.189, 19.274], [-4.342, 2.531, 18.803], [-0.853, 0.78, 18.787], [-1.596, 3.664, 18.764], [-4.959, 5.4, 18.669], [-2.502, 1.833, 20.516], [-5.949, 3.434, 20.607], [-3.434, 4.325, 20.754], [0.042, 2.599, 20.75], [-1.342, 7.437, 20.908], [1.261, 6.118, 20.931], [-0.956, 4.95, 21.262], [-4.282, 6.713, 21.164], [-4.295, 2.312, 23.074], [-1.038, 0.696, 23.068], [-1.904, 3.005, 22.717], [-5.34, 4.68, 22.789], [-2.62, 5.972, 22.941], [0.894, 4.164, 22.983], [0.008, 6.831, 23.706], [-3.293, 8.697, 22.543]]}, "structure_relaxed_in_r2scan": {"lattice_angstrom": [[3.384, 6.769, 0.0], [-6.769, 3.384, 0.0], [0.993, 2.359, 40.407]], "species": ["Ga", "Ga", "Pt", "Pt", "Pt", "Pt", "Ga", "Ga", "Ga", "Pt", "Ga", "Pt", "Pt", "Pt", "As", "As", "As", "As", "As", "B", "B", "B", "B", "B", "As", "As", "As", "As", "As", "B", "B", "B", "B", "B", "As", "As", "As", "As", "As", "B", "B", "B", "B", "B", "As", "As", "As", "As", "As", "B", "B", "B", "B", "B", "As", "As", "As", "As", "As", "B", "B", "B", "B", "B", "As", "As", "As", "As", "As", "B", "B", "B", "B", "B", "As", "As", "As", "As", "As", "B", "B", "B", "B", "B", "As", "As", "As", "As", "As", "B", "B", "B", "B", "B", "As", "As", "As", "As", "As", "B", "B", "B", "B", "B", "As", "As", "As", "As", "As", "Pt", "Pt", "Ga", "Pt", "Pt", "Ga", "Ga", "Ga", "Pt", "Pt", "Pt", "Pt", "Pt", "Ga", "Pt", "Ga", "Ga", "Ga", "Pt", "Pt", "Pt", "Pt", "Ga", "Ga", "Ga", "Ga", "Pt", "Pt", "Pt", "Pt", "Pt", "Pt", "Ga", "Ga", "Pt", "Pt", "Pt", "Pt", "Ga", "Ga", "Ga", "Ga", "Pt", "Pt", "Pt", "Pt", "Pt", "Pt"], "cartesian_positions_angstrom": [[-1.955, 2.244, -15.806], [-5.55, 4.102, -15.575], [-1.035, 8.423, -15.643], [1.191, 3.38, -15.373], [-3.131, 5.496, -15.339], [2.089, 6.612, -15.38], [-3.333, 7.902, -14.549], [-0.539, 6.115, -14.445], [-3.625, 3.349, -13.871], [-1.197, 3.677, -13.806], [-0.882, 1.243, -13.311], [-5.193, 5.138, -13.143], [1.453, 4.991, -13.132], [-1.383, 8.055, -12.961], [-5.088, 3.302, -11.451], [1.679, 6.722, -11.383], [1.658, 3.398, -11.329], [-1.648, 3.902, -11.379], [-1.716, 6.469, -11.216], [-3.389, 3.442, -10.255], [-3.394, 10.102, -10.21], [-0.01, 3.438, -10.16], [0.008, 6.74, -10.127], [-3.421, 6.74, -10.117], [-3.373, 1.718, -9.027], [-0.027, 1.684, -9.02], [-3.369, 8.452, -8.965], [-3.431, 5.062, -8.94], [0.04, 5.081, -8.903], [-1.698, 1.692, -7.799], [-1.674, 8.468, -7.79], [-1.699, 5.076, -7.765], [-5.117, 5.067, -7.771], [1.72, 5.07, -7.738], [-1.688, 6.774, -6.583], [-1.692, 3.378, -6.584], [-5.089, 3.379, -6.58], [1.694, 6.776, -6.578], [-5.075, 6.758, -6.568], [0.001, 6.771, -5.384], [-3.387, 3.384, -5.389], [-3.381, 6.766, -5.381], [-6.772, 3.385, -5.379], [-0.002, 3.384, -5.38], [-3.386, 1.693, -4.189], [-3.381, 5.074, -4.188], [-3.388, 8.46, -4.186], [0.001, 1.692, -4.185], [-0.001, 5.078, -4.188], [1.692, 5.077, -2.992], [-1.692, 1.692, -2.992], [-1.692, 5.077, -2.992], [-1.692, 8.461, -2.992], [-5.077, 5.077, -2.992], [1.692, 6.769, -1.795], [-1.692, 3.384, -1.795], [-1.692, 6.769, -1.795], [-5.077, 3.384, -1.795], [1.692, 3.384, -1.795], [-3.384, 6.769, -0.598], [-6.769, 3.384, -0.598], [0.0, 3.384, -0.598], [0.0, 6.769, -0.598], [-3.384, 3.384, -0.598], [-3.384, 8.461, 0.598], [0.0, 1.692, 0.598], [0.0, 5.077, 0.598], [-3.384, 1.692, 0.598], [-3.384, 5.077, 0.598], [-1.692, 5.077, 1.795], [-1.692, 8.461, 1.795], [-5.077, 5.077, 1.795], [1.692, 5.077, 1.795], [-1.692, 1.692, 1.795], [-1.692, 6.769, 2.992], [-5.077, 3.384, 2.992], [-5.077, 6.769, 2.992], [1.692, 6.769, 2.992], [-1.692, 3.384, 2.992], [-0.002, 3.39, 4.188], [-0.0, 6.766, 4.192], [-3.387, 3.375, 4.19], [-3.386, 6.76, 4.181], [-3.385, 10.156, 4.184], [-0.003, 5.08, 5.394], [-3.39, 1.682, 5.397], [-3.389, 5.066, 5.379], [-3.388, 8.455, 5.363], [-0.01, 1.7, 5.379], [1.712, 5.096, 6.569], [-1.721, 8.426, 6.573], [-5.088, 5.077, 6.561], [-1.706, 5.059, 6.588], [-1.692, 1.7, 6.596], [-5.107, 3.361, 7.728], [1.699, 3.403, 7.745], [-1.726, 6.728, 7.798], [1.707, 6.782, 7.79], [-1.701, 3.384, 7.815], [-3.46, 3.366, 8.947], [-0.005, 6.734, 8.945], [0.041, 3.428, 8.973], [-6.747, 3.397, 9.015], [-3.427, 6.724, 9.032], [0.417, 1.771, 10.146], [-0.036, 8.419, 10.06], [-3.803, 4.976, 10.197], [-0.01, 5.104, 10.177], [-3.407, 8.447, 10.18], [-1.691, 8.21, 11.874], [1.746, 5.227, 11.94], [-2.334, 1.897, 12.172], [0.014, 2.469, 12.518], [-3.459, 4.262, 12.586], [-1.058, 4.902, 12.428], [-6.135, 3.497, 12.574], [-4.312, 6.51, 13.091], [0.065, 6.877, 13.534], [-3.385, 8.53, 14.26], [-2.0, 2.909, 14.608], [0.558, 4.3, 14.536], [-2.289, 5.853, 14.641], [-4.347, 2.158, 14.633], [-5.348, 4.544, 14.772], [-1.137, 0.575, 14.813], [-0.71, 5.253, 16.456], [-4.351, 6.586, 16.15], [-2.053, 7.771, 16.714], [1.992, 5.648, 16.712], [-3.284, 4.269, 16.707], [-0.124, 2.599, 16.662], [-2.58, 1.789, 17.002], [-5.864, 3.518, 17.041], [-2.478, 5.986, 18.756], [0.831, 4.363, 18.816], [-0.081, 6.655, 18.412], [-3.516, 8.21, 19.203], [-4.31, 2.575, 18.813], [-0.823, 0.81, 18.783], [-1.571, 3.667, 18.792], [-4.92, 5.486, 18.612], [-2.476, 1.826, 20.495], [-5.938, 3.458, 20.597], [-3.439, 4.377, 20.746], [0.112, 2.622, 20.732], [-1.318, 7.438, 20.903], [1.264, 6.102, 20.909], [-0.945, 4.961, 21.302], [-4.229, 6.767, 21.134], [-4.26, 2.277, 23.054], [-1.054, 0.68, 23.077], [-1.886, 2.979, 22.668], [-5.344, 4.651, 22.818], [-2.645, 5.974, 22.947], [0.945, 4.158, 22.959], [-0.011, 6.747, 23.703], [-3.259, 8.729, 22.505]]}}, {"contact_face": "(001)", "contact_strains_percent": [1.1, -5.7], "area_angstrom2": 57.3, "formula": "As50B45Ga22Pt32", "electron_barrier_eV": 1.34, "hole_barrier_eV": 0.42, "interface_energy_J_per_m2": 0.6, "k_mesh": [4, 4, 1], "largest_force_eV_per_angstrom": 0.08, "relaxation_settled": true, "thickest_mixed_layer_angstrom": 0.0, "contact_atoms": 54, "contact_atoms_over_3.6_angstrom_from_the_semiconductors": 39, "structure_from_the_learned_potential": {"lattice_angstrom": [[3.384, 6.769, 0.0], [-6.769, 3.384, 0.0], [-1.488, 2.277, 38.444]], "species": ["Pt", "Pt", "Pt", "Pt", "Pt", "Ga", "Ga", "Ga", "Ga", "Ga", "Pt", "Pt", "Pt", "Pt", "Ga", "As", "As", "As", "As", "As", "B", "B", "B", "B", "B", "As", "As", "As", "As", "As", "B", "B", "B", "B", "B", "As", "As", "As", "As", "As", "B", "B", "B", "B", "B", "As", "As", "As", "As", "As", "B", "B", "B", "B", "B", "As", "As", "As", "As", "As", "B", "B", "B", "B", "B", "As", "As", "As", "As", "As", "B", "B", "B", "B", "B", "As", "As", "As", "As", "As", "B", "B", "B", "B", "B", "As", "As", "As", "As", "As", "B", "B", "B", "B", "B", "As", "As", "As", "As", "As", "B", "B", "B", "B", "B", "As", "As", "As", "As", "As", "Pt", "Ga", "Ga", "Pt", "Pt", "Ga", "Ga", "Pt", "Ga", "Pt", "Pt", "Pt", "Ga", "Pt", "Pt", "Ga", "Ga", "Ga", "Ga", "Pt", "Pt", "Pt", "Pt", "Pt", "Pt", "Ga", "Ga", "Pt", "Pt", "Pt", "Pt", "Ga", "Ga", "Ga", "Ga", "Pt", "Pt", "Pt", "Pt"], "cartesian_positions_angstrom": [[-4.704, 4.9, -16.017], [1.203, 4.429, -15.818], [-0.744, 0.666, -15.617], [-2.085, 6.204, -15.648], [-0.687, 8.77, -15.451], [-2.111, 3.632, -15.466], [-3.241, 8.472, -15.008], [0.332, 6.48, -14.664], [0.214, 2.718, -14.2], [-3.809, 5.765, -13.777], [-5.6, 3.752, -13.655], [-1.87, 1.676, -13.197], [-1.498, 4.945, -13.193], [1.606, 4.522, -13.125], [-0.953, 8.538, -12.928], [1.689, 6.605, -11.518], [-1.638, 6.713, -11.437], [-1.692, 3.35, -11.388], [-5.127, 3.944, -11.301], [-5.064, 6.53, -11.148], [0.03, 6.718, -10.23], [-3.385, 3.46, -10.203], [-0.051, 0.059, -10.212], [-3.312, 6.752, -10.136], [-0.046, 3.338, -10.097], [-0.013, 8.462, -9.046], [-3.356, 8.493, -9.023], [0.005, 5.074, -8.976], [-3.33, 5.084, -8.922], [-0.069, 1.674, -8.915], [1.708, 5.078, -7.801], [-1.681, 8.469, -7.804], [-5.079, 5.072, -7.774], [-1.744, 1.7, -7.757], [-1.664, 5.076, -7.737], [1.697, 3.39, -6.59], [-5.069, 3.381, -6.584], [1.678, 6.766, -6.584], [-1.685, 6.784, -6.581], [-1.696, 3.385, -6.558], [-0.001, 6.769, -5.377], [-3.388, 3.388, -5.373], [-3.383, 6.773, -5.387], [-6.772, 3.384, -5.392], [0.005, 3.383, -5.382], [-3.383, 1.693, -4.184], [-3.385, 5.083, -4.187], [-3.386, 8.464, -4.19], [0.004, 1.69, -4.19], [-0.001, 5.076, -4.186], [1.692, 5.077, -2.992], [-1.692, 1.692, -2.992], [-1.692, 5.077, -2.992], [-1.692, 8.461, -2.992], [-5.077, 5.077, -2.992], [1.692, 6.769, -1.795], [-1.692, 3.384, -1.795], [-1.692, 6.769, -1.795], [-5.077, 3.384, -1.795], [1.692, 3.384, -1.795], [-3.384, 6.769, -0.598], [-6.769, 3.384, -0.598], [0.0, 3.384, -0.598], [0.0, 6.769, -0.598], [-3.384, 3.384, -0.598], [-3.384, 8.461, 0.598], [0.0, 1.692, 0.598], [0.0, 5.077, 0.598], [-3.384, 1.692, 0.598], [-3.384, 5.077, 0.598], [-1.692, 5.077, 1.795], [-1.692, 8.461, 1.795], [-5.077, 5.077, 1.795], [1.692, 5.077, 1.795], [-1.692, 1.692, 1.795], [-1.692, 6.769, 2.992], [-5.077, 3.384, 2.992], [-5.077, 6.769, 2.992], [1.692, 6.769, 2.992], [-1.692, 3.384, 2.992], [-0.002, 3.389, 4.186], [0.002, 6.763, 4.193], [-3.386, 3.372, 4.186], [-3.384, 6.769, 4.181], [-3.386, 10.16, 4.188], [0.001, 5.071, 5.394], [-3.379, 1.682, 5.395], [-3.374, 5.071, 5.365], [-3.391, 8.463, 5.375], [-0.012, 1.705, 5.385], [-5.066, 5.102, 6.53], [-1.705, 8.423, 6.564], [1.698, 5.111, 6.589], [-1.699, 5.031, 6.586], [-1.694, 1.704, 6.624], [-5.079, 3.397, 7.669], [1.713, 3.412, 7.746], [-1.708, 6.693, 7.774], [1.679, 6.798, 7.839], [-1.696, 3.38, 7.872], [-6.702, 3.409, 8.921], [-3.489, 3.369, 8.976], [-3.388, 6.718, 8.991], [0.083, 3.428, 8.993], [-0.063, 6.753, 9.02], [-3.087, 8.471, 10.057], [-0.486, 8.452, 10.123], [0.359, 1.727, 10.124], [-3.83, 5.013, 10.207], [0.18, 5.1, 10.242], [2.14, 5.471, 11.872], [-0.964, 4.491, 12.335], [-2.934, 1.694, 12.399], [-0.389, 1.949, 12.461], [-3.482, 4.52, 12.64], [-5.863, 3.107, 12.75], [-4.835, 6.58, 12.755], [0.209, 6.32, 13.722], [-2.265, 6.267, 14.086], [-1.119, 8.667, 14.438], [-3.808, 8.248, 14.483], [-2.108, 3.117, 14.586], [-1.109, 0.725, 14.596], [-5.356, 4.572, 14.802], [0.466, 3.804, 14.675], [0.189, 8.354, 16.631], [-4.782, 6.538, 16.561], [-2.58, 9.632, 16.592], [-0.976, 4.791, 16.463], [-0.568, 2.005, 16.758], [-2.282, 6.973, 16.545], [1.453, 6.093, 16.541], [-3.479, 4.208, 16.77], [0.518, 4.09, 18.398], [-1.143, 9.171, 18.735], [2.176, 7.36, 18.704], [-2.852, 5.652, 18.702], [-0.362, 6.602, 18.609], [-5.434, 4.917, 18.766], [-3.686, 8.302, 18.599], [-1.948, 3.206, 18.94], [0.21, 8.419, 20.768], [-4.824, 6.724, 20.44], [-2.578, 9.74, 20.775], [-0.997, 4.765, 20.762], [-0.556, 1.761, 20.895], [-2.219, 7.074, 20.687], [1.489, 5.922, 20.668], [-3.641, 4.372, 20.903]]}, "structure_relaxed_in_r2scan": {"lattice_angstrom": [[3.384, 6.769, 0.0], [-6.769, 3.384, 0.0], [-1.441, 2.318, 38.4]], "species": ["Pt", "Pt", "Pt", "Pt", "Pt", "Ga", "Ga", "Ga", "Ga", "Ga", "Pt", "Pt", "Pt", "Pt", "Ga", "As", "As", "As", "As", "As", "B", "B", "B", "B", "B", "As", "As", "As", "As", "As", "B", "B", "B", "B", "B", "As", "As", "As", "As", "As", "B", "B", "B", "B", "B", "As", "As", "As", "As", "As", "B", "B", "B", "B", "B", "As", "As", "As", "As", "As", "B", "B", "B", "B", "B", "As", "As", "As", "As", "As", "B", "B", "B", "B", "B", "As", "As", "As", "As", "As", "B", "B", "B", "B", "B", "As", "As", "As", "As", "As", "B", "B", "B", "B", "B", "As", "As", "As", "As", "As", "B", "B", "B", "B", "B", "As", "As", "As", "As", "As", "Pt", "Ga", "Ga", "Pt", "Pt", "Ga", "Ga", "Pt", "Ga", "Pt", "Pt", "Pt", "Ga", "Pt", "Pt", "Ga", "Ga", "Ga", "Ga", "Pt", "Pt", "Pt", "Pt", "Pt", "Pt", "Ga", "Ga", "Pt", "Pt", "Pt", "Pt", "Ga", "Ga", "Ga", "Ga", "Pt", "Pt", "Pt", "Pt"], "cartesian_positions_angstrom": [[-4.734, 4.858, -15.99], [1.207, 4.412, -15.784], [-0.763, 0.709, -15.611], [-2.187, 6.233, -15.644], [-0.704, 8.723, -15.421], [-2.205, 3.668, -15.464], [-3.246, 8.527, -15.067], [0.286, 6.452, -14.634], [0.176, 2.764, -14.133], [-3.867, 5.834, -13.773], [-5.67, 3.761, -13.634], [-1.912, 1.733, -13.18], [-1.56, 4.92, -13.216], [1.559, 4.631, -13.071], [-0.997, 8.544, -12.922], [1.674, 6.654, -11.498], [-1.661, 6.705, -11.418], [-1.706, 3.366, -11.368], [-5.137, 3.915, -11.284], [-5.057, 6.526, -11.177], [0.018, 6.729, -10.224], [-3.396, 3.45, -10.191], [-0.06, 0.057, -10.202], [-3.324, 6.751, -10.133], [-0.042, 3.337, -10.117], [-0.025, 8.463, -9.028], [-3.369, 8.491, -9.009], [0.006, 5.07, -8.98], [-3.337, 5.084, -8.913], [-0.068, 1.679, -8.913], [1.7, 5.074, -7.796], [-1.692, 8.472, -7.795], [-5.084, 5.077, -7.766], [-1.746, 1.697, -7.754], [-1.664, 5.074, -7.737], [1.693, 3.39, -6.58], [-5.076, 3.383, -6.58], [1.68, 6.763, -6.582], [-1.685, 6.784, -6.581], [-1.7, 3.383, -6.559], [-0.003, 6.769, -5.378], [-3.392, 3.39, -5.373], [-3.381, 6.773, -5.386], [-6.773, 3.386, -5.386], [-0.001, 3.385, -5.378], [-3.383, 1.694, -4.184], [-3.385, 5.082, -4.184], [-3.386, 8.463, -4.188], [0.003, 1.693, -4.186], [-0.001, 5.079, -4.184], [1.692, 5.077, -2.992], [-1.692, 1.692, -2.992], [-1.692, 5.077, -2.992], [-1.692, 8.461, -2.992], [-5.077, 5.077, -2.992], [1.692, 6.769, -1.795], [-1.692, 3.384, -1.795], [-1.692, 6.769, -1.795], [-5.077, 3.384, -1.795], [1.692, 3.384, -1.795], [-3.384, 6.769, -0.598], [-6.769, 3.384, -0.598], [0.0, 3.384, -0.598], [0.0, 6.769, -0.598], [-3.384, 3.384, -0.598], [-3.384, 8.461, 0.598], [0.0, 1.692, 0.598], [0.0, 5.077, 0.598], [-3.384, 1.692, 0.598], [-3.384, 5.077, 0.598], [-1.692, 5.077, 1.795], [-1.692, 8.461, 1.795], [-5.077, 5.077, 1.795], [1.692, 5.077, 1.795], [-1.692, 1.692, 1.795], [-1.692, 6.769, 2.992], [-5.077, 3.384, 2.992], [-5.077, 6.769, 2.992], [1.692, 6.769, 2.992], [-1.692, 3.384, 2.992], [-0.0, 3.39, 4.188], [0.002, 6.766, 4.19], [-3.386, 3.373, 4.185], [-3.385, 6.77, 4.179], [-3.385, 10.164, 4.186], [-0.002, 5.076, 5.392], [-3.382, 1.681, 5.396], [-3.375, 5.071, 5.362], [-3.394, 8.467, 5.369], [-0.009, 1.706, 5.388], [-5.063, 5.101, 6.537], [-1.711, 8.426, 6.561], [1.699, 5.111, 6.582], [-1.702, 5.036, 6.582], [-1.693, 1.706, 6.615], [-5.08, 3.39, 7.678], [1.712, 3.416, 7.744], [-1.706, 6.702, 7.769], [1.686, 6.795, 7.824], [-1.698, 3.382, 7.855], [-6.708, 3.407, 8.934], [-3.478, 3.372, 8.98], [-3.389, 6.729, 8.991], [0.073, 3.426, 8.988], [-0.047, 6.759, 9.008], [-3.112, 8.472, 10.076], [-0.429, 8.449, 10.118], [0.358, 1.728, 10.119], [-3.833, 5.029, 10.188], [0.13, 5.094, 10.22], [2.052, 5.454, 11.843], [-1.01, 4.5, 12.329], [-2.927, 1.69, 12.42], [-0.385, 1.972, 12.461], [-3.498, 4.529, 12.618], [-5.909, 3.097, 12.744], [-4.854, 6.563, 12.765], [0.209, 6.287, 13.741], [-2.266, 6.324, 13.978], [-1.138, 8.657, 14.419], [-3.842, 8.257, 14.448], [-2.135, 3.151, 14.56], [-1.113, 0.76, 14.556], [-5.343, 4.544, 14.799], [0.458, 3.778, 14.704], [0.164, 8.351, 16.625], [-4.75, 6.459, 16.512], [-2.561, 9.64, 16.62], [-0.982, 4.856, 16.419], [-0.616, 2.023, 16.726], [-2.313, 6.994, 16.467], [1.518, 6.161, 16.496], [-3.447, 4.203, 16.766], [0.585, 4.117, 18.247], [-1.074, 9.23, 18.787], [2.178, 7.393, 18.688], [-2.833, 5.688, 18.683], [-0.402, 6.614, 18.534], [-5.432, 4.946, 18.73], [-3.636, 8.342, 18.607], [-1.869, 3.26, 18.975], [0.252, 8.455, 20.778], [-4.845, 6.776, 20.379], [-2.556, 9.746, 20.754], [-0.98, 4.826, 20.77], [-0.507, 1.761, 20.896], [-2.24, 7.073, 20.717], [1.435, 5.965, 20.607], [-3.615, 4.439, 20.894]]}}], "notes_on_the_results": {"notes": ["in cells 1, 2 and 3 the two interfaces together are rich in the semiconductor's anions, as the search could choose among a face's endings and add atoms; a real contact with fewer to draw on could have another barrier", "the search could add or remove atoms at the chemical potentials given, as if from a reservoir, and the interface energy includes what that gained; had the two crystals been their only source, with pure elements left over, the same cells would give 0.86 J/m², or less if those elements reacted in turn"]}, "run_times": ["structure search with the learned potential PET-MAD, 4 runs (142 to 203 atoms): 599 to 819 s each on 16 vCPUs (Intel Xeon).", "r²SCAN relaxation in our DFT code, 3 runs (149 to 203 atoms): 187 to 293 s each on 16 vCPUs (AMD EPYC, Intel Xeon).", "r²SCAN single point in our DFT code (203 atoms): 931 s on 60 vCPUs (Intel Xeon).", "r²SCAN single point in our DFT code, 2 runs (149 to 157 atoms): 229 to 331 s each on 16 vCPUs (AMD EPYC, Intel Xeon)."]}